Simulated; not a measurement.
{"stack_from_the_bottom_up": "Ir(001) | about 7.5 O atoms per nm² | Ir(001)", "subject": "The electrical resistance and the adhesion of a join that holds foreign atoms, such as an etch, a precursor or the air leaves, as at the floor of a via in a chip's wiring.", "series": ["Conductors on both sides of about 7.5 O atoms per nm² (what changes is the conductor)", "O between two crystals of Ir(001) (what changes is its amount)", "About 7.5 foreign atoms per nm² between two crystals of Ir(001) (what changes is their element)"], "method": {"structure": "Plane-wave PAW r²SCAN in our DFT code, at 0 K, with a smooth cutoff centred on 570 eV and no spin–orbit coupling. The slab has 83 atoms and 59 Å², with vacuum beyond it and a dipole correction. Its crystals share one plane lattice, at which each bulk was relaxed along the normal. Each lead's outer planes keep that bulk's spacing, and the upper ones move as one block. The rest was relaxed with 16 k-points in the plane and 0.2 eV of Gaussian smearing, without spin.", "search": "The learned potentials PET-MAD-XS and PET-MAD proposed forms, in 1,395 relaxations and short anneals. Those varied each crystal's translation and twin, the foreign atoms' places, and the number of each lead's atoms at its face (by whole formula units), which come from or go to its bulk. 4 of 4 independent searches ended within 0.01 J/m² of PET-MAD's lowest. r²SCAN relaxed 13 forms, and the lowest that kept both leads' crystals whole is given. The faces, their orientation and the repeat were chosen, and the foreign atoms were kept at the join and from forming a gas's molecules, so their loss wasn't tried.", "resistance": "Landauer transmission at zero bias between two semi-infinite perfect crystals, from plane-wave PAW DFT in our DFT code, in r²SCAN, PBEsol, LAK (the meta-GGA of Lebeda, Aschebrock and Kümmel) and PBEsol+SOC (with spin–orbit coupling), all on one structure. The junction's potential comes from a slab of 179 atoms, with about 15 Å or more of each crystal, k-points that span 38 Å or more, a Gaussian smearing of 0.1 eV and no search for lower electronic states. Each crystal's potential comes from a bulk run of its own. The plane waves fade out smoothly around 570 eV in r²SCAN, 510 eV in PBEsol, 570 eV in LAK and 510 eV in PBEsol+SOC. The conductance per area, G, is averaged over the electrons' energies at 300 K, with the atoms at rest, and is summed over 74 inequivalent k-points in r²SCAN, on a fixed mesh of 12×12. With G₁ and G₂ the perfect crystals' ballistic conductances, the specific resistance is 1/G − (1/G₁ + 1/G₂)/2, a formula that takes the arriving electrons' directions to be randomised. 1 fΩ m² is 10⁻¹⁵ Ω m².", "adhesion": "The work of separation is the least that was found for a cut at the join, with the foreign atoms free to take any place on either face, so a fast crack may need more. The leads' atoms only relax after each such move, though that can rebuild a face. None comes from or goes to the bulk on parting, so the faces keep any vacancies of the join. The potentials relaxed 990 partings, and r²SCAN their best 6. Those came from two independent searches, whose works differed by 0.03 J/m² (0.7%). They tried other places for the foreign atoms only in cuts that ran among them or within about a plane of the nearest, though then from any depth, and only relaxed the other cuts. Each half keeps the stack's plane lattice, and was shaken and relaxed by r²SCAN, with no other search for reconstructions. The energies are single points with 30 k-points and 0.15 eV of smearing, extrapolated to none, each with a search for lower electronic states, which tries other magnetic orders in r²SCAN only. PBEsol and RPBE use r²SCAN's structures, scaled evenly to their own mean volume of the two leads."}, "checks_and_errors": {"resistance": "This method missed its lab check. On sharp joins of 27 pairs of elemental metals, the main method differed from the resistances measured in cold, mostly sputtered multilayers by a factor of 1.8 on average, with 16 too high, and several off by over threefold. A magnet counted by a quarter of the sum of its two spins' resistances. Without the 4 pairs that mix most in those samples the mean factor was 1.6. Where two pairs' measurements differ by over 75%, it ordered them rightly 83% of the time. Through a layer of h-BN it was many orders of magnitude under the one measurement, whose transferred sheet may not have been in clean contact. We found no usable measurement for a conducting liner, a residue or a compound's join. As a second code, SIESTA with TBtrans repeated 88 of our smaller junctions in PBEsol, on the same structures and by the same formula. Of those, 53 had a liner or residue, and 81 were drawn at random. It gave no result on 2 more. It hadn't finished 2 more. Our DFT code's whole resistance differed from SIESTA's by a median 1.9%, and by at most 17%.", "adhesion": "Works of adhesion missed our lab check, on 12 similar pairs, nearly all with Cu. Clean cells at 0 K differed from the measurements, most of which were made hot, by 99% of their size on average (10 too high).", "our_tests_of_these_stacks": "In 12 stacks, longer leads with refined k-points moved the resistance by under 4%, but by 9% through graphene. In eight, denser k-points moved the work by under 1%. The structure is far less sure. Nearly tied forms have differed twofold in resistance. In ten such joins a repeat of 1.6 to 2 times the area, with nearly the same amount, changed the resistance by a median 11% and by up to 33%. It changed the work by a median 11% and by up to 43%, except that the weakest join's doubled. Those changes include any misses of the searches. In 12 drawn at random, a search of twice the effort from another seed ended over 0.01 J/m² lower twice and higher twice, by up to 0.09 J/m² (about 4% of a typical work). ", "limits": "A join with foreign atoms is in the lowest form that was found with the conductors' faces free to rearrange, and not as a process would leave it. Leads of one conductor are aligned or twinned, so their clean join has no ordinary grain boundary and little or no resistance, whereas two conductors' has its own. The repeat is too small for wide islands. Semilocal functionals can make an oxide or a halide conduct too well."}, "layers_in_r²SCAN": {"lower Ir": {"crystal": "fcc", "surface_cells": 8, "principal_strains_in_the_plane_percent": [0.0, 0.0], "strain_along_the_normal_percent": 0.0}, "O": {"atoms": {"O": 4}, "atoms_per_nm2": 6.8, "range_of_their_heights_A": 1.76}, "upper Ir": {"crystal": "fcc", "surface_cells": 8, "principal_strains_in_the_plane_percent": [0.0, 0.0], "strain_along_the_normal_percent": 0.0, "least_angle_between_its_closest_rows_and_those_of_the_crystal_below_deg": 0}, "the_conductor's_atoms_at_the_join_beyond_two_perfect_faces": -1}, "resistance": {"by_method": {"r²SCAN": {"specific_resistance_fOhm_m2": 0.404, "conductance_per_fOhm_m2": 1.111, "perfect_crystal's_ballistic_conductance_per_fOhm_m2": 2.02, "percent_of_channels_reflected": 44.9, "change_in_the_resistance_on_every_other_k_point_percent": -2.8}, "PBEsol": {"specific_resistance_fOhm_m2": 0.389, "conductance_per_fOhm_m2": 1.137, "perfect_crystal's_ballistic_conductance_per_fOhm_m2": 2.04, "percent_of_channels_reflected": 44.2, "change_in_the_resistance_on_every_other_k_point_percent": -1.7}, "LAK": {"specific_resistance_fOhm_m2": 0.423, "conductance_per_fOhm_m2": 1.078, "perfect_crystal's_ballistic_conductance_per_fOhm_m2": 1.98, "percent_of_channels_reflected": 45.6, "change_in_the_resistance_on_every_other_k_point_percent": -2.0}, "PBEsol+SOC": {"specific_resistance_fOhm_m2": 0.425, "conductance_per_fOhm_m2": 1.062, "perfect_crystal's_ballistic_conductance_per_fOhm_m2": 1.94, "percent_of_channels_reflected": 45.2, "change_in_the_resistance_on_every_other_k_point_percent": -0.1}}, "range_across_methods_as_percent_of_their_mean": 8.9, "what_it_adds_to_a_via_of_10_by_10_nm_in_r²SCAN_ohm": 4.04}, "adhesion": {"the weakest cut": {"work_of_separation_J_m2": {"r²SCAN": 3.74, "PBEsol": 3.9, "RPBE": 2.63}, "O_atoms_on_each_half": {"lower": 2, "upper": 2}, "outer_layers_of_each_relaxed_half_ending_at_its_face": {"lower": "8 Ir / 7 Ir / 2 O", "upper": "8 Ir / 8 Ir / 2 O"}, "work_functions_of_the_parted_faces_in_r²SCAN_eV": {"lower half": 5.81, "upper half": 5.98}}}, "with_copper_for_comparison": {"Cu(111) | about 7.5 O atoms per nm² | Cu(111)": {"specific_resistance_fOhm_m2": {"r²SCAN": 1.27, "PBEsol": 1.19, "LAK": 1.32}, "work_of_separation_J_m2": {"r²SCAN": 1.55, "PBEsol": 1.49, "RPBE": 0.67}}}, "bonds_and_charges_in_r²SCAN": {"O": {"its_atoms": {"O": {"atoms": 4, "mean_bader_charge_e": -0.83}}, "their_neighbours": {"O-O": {"shortest_A": 2.41}, "O-Ir": {"shortest_A": 1.95, "within_2.48_A": {"for_each_atom": 3.0, "mean_A": 1.95}}}, "the_leads'_atoms_within_its_range_of_heights": {"Ir": {"atoms": 7, "mean_bader_charge_e": 0.16}}, "the_leads'_atoms_that_it_touches_beyond_that_range": {"Ir": {"atoms": 8, "mean_bader_charge_e": 0.3}}}, "the leads' deeper relaxed planes": {"lower Ir": {"Ir": {"atoms": 12, "mean_bader_charge_e": -0.01}}, "upper Ir": {"Ir": {"atoms": 16, "mean_bader_charge_e": -0.01}}}, "net_bader_charge_e_per_nm2": {"O": -5.6}}, "notes": ["From the bottom up, the repeat's layers of atoms around the O are 8 Ir / 8 Ir / 2 O / 7 Ir / 2 O / 8 Ir / 8 Ir, with 1.9, 1.2, 0.9, 0.9, 1.2 and 1.9 Å between their mean heights. The plane there that the fewest bonds between the leads' atoms cross has 75% as many as in the lower crystal, counting a bond as fading from 2.8 to 3.13 Å."], "structure": {"about": "The relaxed slab. Its first 16 atoms and its next 16 are perfect crystal, which the lower and the upper lead continue.", "cell_A": [[7.69, 0.0, 0.0], [0.0, 7.69, 0.0], [0.0, 0.0, 31.0]], "atoms_A": [["Ir", 0.0, 0.0, 8.422], ["Ir", 1.922, 1.922, 8.422], ["Ir", 3.845, 3.845, 8.422], ["Ir", 5.767, 5.767, 8.422], ["Ir", 1.922, 5.767, 8.422], ["Ir", 3.845, 0.0, 8.422], ["Ir", 5.767, 1.922, 8.422], ["Ir", 0.0, 3.845, 8.422], ["Ir", 5.767, 0.0, 6.5], ["Ir", 0.0, 1.922, 6.5], ["Ir", 1.922, 3.845, 6.5], ["Ir", 3.845, 5.767, 6.5], ["Ir", 0.0, 5.767, 6.5], ["Ir", 1.922, 0.0, 6.5], ["Ir", 3.845, 1.922, 6.5], ["Ir", 5.767, 3.845, 6.5], ["Ir", 0.001, 1.922, 22.145], ["Ir", 5.768, 0.0, 22.145], ["Ir", 3.846, 5.767, 22.145], ["Ir", 1.923, 3.845, 22.145], ["Ir", 5.768, 3.845, 22.145], ["Ir", 3.846, 1.922, 22.145], ["Ir", 1.923, 0.0, 22.145], ["Ir", 0.001, 5.767, 22.145], ["Ir", 5.768, 1.922, 24.067], ["Ir", 3.846, 0.0, 24.067], ["Ir", 1.923, 5.767, 24.067], ["Ir", 0.001, 3.845, 24.067], ["Ir", 3.846, 3.845, 24.067], ["Ir", 1.923, 1.922, 24.067], ["Ir", 0.001, 0.0, 24.067], ["Ir", 5.768, 5.767, 24.067], ["Ir", 3.753, 5.675, 14.494], ["Ir", 0.093, 2.015, 14.494], ["Ir", 1.923, 3.845, 14.326], ["Ir", 5.768, 3.845, 14.33], ["Ir", 1.923, 0.0, 14.326], ["Ir", 1.871, 5.759, 16.317], ["Ir", 3.753, 2.015, 14.152], ["Ir", 0.093, 5.675, 14.152], ["Ir", 3.743, 0.12, 12.221], ["Ir", 5.648, 2.025, 12.222], ["Ir", 0.012, 3.794, 12.333], ["Ir", 1.974, 5.756, 12.333], ["Ir", 5.887, 5.665, 12.222], ["Ir", 0.102, 7.57, 12.221], ["Ir", 1.872, 1.934, 12.333], ["Ir", 3.833, 3.896, 12.333], ["Ir", 1.923, 0.0, 10.33], ["Ir", 3.834, 1.934, 10.323], ["Ir", 5.768, 3.845, 10.331], ["Ir", 0.012, 5.756, 10.323], ["Ir", 3.849, 5.772, 10.351], ["Ir", 5.768, 0.0, 10.356], ["Ir", -0.004, 1.918, 10.351], ["Ir", 1.923, 3.845, 10.371], ["Ir", 0.101, 0.12, 16.427], ["Ir", 3.745, 7.57, 16.427], ["Ir", 3.837, 3.792, 16.317], ["Ir", 5.889, 2.023, 16.427], ["Ir", 1.975, 1.931, 16.317], ["Ir", 5.647, 5.667, 16.427], ["Ir", 3.854, 1.914, 18.28], ["Ir", 1.923, 0.0, 18.304], ["Ir", 7.682, 5.776, 18.28], ["Ir", 5.768, 3.845, 18.305], ["Ir", 1.923, 3.845, 18.26], ["Ir", 0.016, 1.938, 18.313], ["Ir", 5.768, 0.0, 18.271], ["Ir", 3.83, 5.752, 18.313], ["Ir", 1.93, 1.924, 20.227], ["Ir", -0.006, 0.002, 20.233], ["Ir", 5.765, 5.774, 20.234], ["Ir", 3.844, 3.839, 20.227], ["Ir", 0.002, 3.851, 20.227], ["Ir", 5.77, 1.916, 20.234], ["Ir", 3.852, -0.002, 20.233], ["Ir", 1.916, 5.766, 20.227], ["O", 4.916, 6.839, 13.445], ["O", 6.618, 6.839, 15.202], ["O", 4.917, 0.851, 15.202], ["O", 6.62, 0.851, 13.445], ["Ir", 0.008, 3.898, 16.316]]}, "run_times": ["r²SCAN relaxation of a bulk crystal, in our DFT code (1 atoms): 8 s on 8 vCPUs (AMD EPYC).", "r²SCAN relaxation of the bulk crystals on their common plane lattice, in our DFT code (1 atoms): 7 s on 16 vCPUs (AMD EPYC).", "search for the stack's forms with the learned potentials PET-MAD-XS and PET-MAD, 4 runs (83 atoms): 1,842 to 2,169 s each on 16 vCPUs (AMD EPYC, Intel Xeon).", "r²SCAN relaxation of the stack, in our DFT code, 13 runs (81 to 83 atoms): 386 to 1,097 s each on 16 vCPUs (AMD EPYC, Intel Xeon).", "r²SCAN single point of a strained bulk crystal, in our DFT code (1 atoms): 21 s on 16 vCPUs (Intel Xeon).", "r²SCAN single point, in our DFT code, 3 runs (41 to 83 atoms): 514 to 4,264 s each on 16 vCPUs (AMD EPYC, Intel Xeon).", "search for the weakest cut with the learned potentials PET-MAD-XS and PET-MAD, 2 runs (83 atoms): 200 to 461 s each on 16 vCPUs (Intel Xeon).", "r²SCAN relaxation of one of the parted halves, in our DFT code, 12 runs (34 to 49 atoms): 82 to 429 s each on 16 vCPUs (AMD EPYC, Intel Xeon).", "PBEsol relaxation of a bulk crystal, in our DFT code (1 atoms): 5 s on 16 vCPUs (AMD EPYC).", "PBEsol single point, in our DFT code, 3 runs (41 to 83 atoms): 391 to 952 s each on 16 vCPUs (AMD EPYC, Intel Xeon).", "RPBE relaxation of a bulk crystal, in our DFT code (1 atoms): 8 s on 16 vCPUs (AMD EPYC).", "RPBE single point, in our DFT code, 3 runs (41 to 83 atoms): 310 to 1,110 s each on 16 vCPUs (AMD EPYC, Intel Xeon).", "r²SCAN transmission in our DFT code (179 atoms): 88 s on one H100.", "PBEsol transmission in our DFT code (179 atoms): 74 s on one H100.", "LAK transmission in our DFT code (179 atoms): 92 s on one H100.", "PBEsol+SOC transmission in our DFT code (179 atoms): 421 s on one H100."]}